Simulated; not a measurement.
{"formula": "W2MoSe2S4", "space_group": "P3m1", "property": "Bader charges", "method": {"name": "r²SCAN+rVV10, with Bader's analysis of the density", "program": "our DFT code", "known_error": "In our tests on over 100 crystals, our DFT code's and VASP's mean charges of an element differed by 0.01 e in the median, and by about 0.3 e at most, in perchlorates, where our DFT code's match a calculation with all the electrons."}, "notes": ["Sites are numbered by element in the order of the structure's list, and are given only where an element's atoms differ by 0.05 e or more.", "A Bader charge is not an oxidation state: in a salt it's usually smaller, and in an alloy it also counts how the atoms share the space.", "Our own script averages the atoms' charges, and gives any maximum of the density on a bond between two like atoms of a non-metal or metalloid to those atoms.", "The values leave out spin–orbit coupling.", "The remaining notes are on the crystal's structure and ground state.", "With spin–orbit coupling a gap in r²SCAN+rVV10 is usually too narrow, so it needn't be nearer the real one than the gap without."], "caution": "The crystal's structure or ground state is in some doubt; see the notes after the results.", "structure": {"cell": {"a": 3.212, "c": 19.625}, "sites": [["W", "1a", 0, 0, 0], ["W", "1a", 0, 0, 0.3575], ["Mo", "1b", "1/3", "2/3", 0.6734], ["Se", "1b", "1/3", "2/3", 0.0865], ["Se", "1b", "1/3", "2/3", 0.9135], ["S", "1a", 0, 0, 0.5948], ["S", "1a", 0, 0, 0.752], ["S", "1b", "1/3", "2/3", 0.2786], ["S", "1b", "1/3", "2/3", 0.4364]], "relaxed_in": "r²SCAN+rVV10", "starting_structure": "a calculated one from the Alexandria database"}, "values": {"mean_charges_e": {"W": 1.31, "Mo": 1.33, "Se": -0.56, "S": -0.7}, "charges_of_unlike_sites_e": {"W1": 1.14, "W2": 1.47, "S1": -0.66, "S2": -0.67, "S3": -0.74, "S4": -0.73}, "mean_basin_volumes_Å3": {"W": 13.3, "Mo": 12.6, "Se": 24.2, "S": 21.9}}, "ground_state": {"method": "r²SCAN+rVV10", "program": "our DFT code", "energy_above_hull_meV_per_atom": 41, "magnetic_order": "none"}, "notes_on_the_results": {"notes": ["The remaining notes are on the crystal's structure and ground state.", "Another structure of this formula, one from the Materials Project in space group P-6m2, lies 6 meV per atom below the crystal.", "At its size, the gap in r²SCAN+rVV10 is typically 20 to 40% too narrow, by our tests, and can be under half the real one."]}, "run_times": {"this_property": ["Our DFT code, r²SCAN+rVV10 single point with Bader charges (9 atoms, 288 k-points): 49 s on 4 vCPUs (Intel Xeon)."]}}